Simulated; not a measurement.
{"material": "an amorphous solid of 25.0% Ge, 25.0% Sb, 50.0% Te by atoms", "nominal_atomic_percent": {"Ge": 25.0, "Sb": 25.0, "Te": 50.0}, "how_its_cells_were_made": "A learned potential (a NEP) cooled 6 melts of about 96 atoms (starting temperature 1200 K) at 0.7 to 6.3 K/ps, under 0.3 GPa, and another, PET-MAD, annealed them. VASP, in r²SCAN+rVV10 without spin, then relaxed each glass's atoms and volume at 0 K. The melts were cooled under a load, which was chosen to bring six trial glasses near their measured densities. So fast a quench leaves more disorder than a real glass has, and the composition may really crystallise or unmix.", "cell": "Number 3 of 6. One cell's values scatter about the glass's.", "atoms_in_the_cell": {"Ge": 24, "Sb": 24, "Te": 48}, "structure": {"method": "A learned potential's quench, last relaxed in r²SCAN+rVV10 by our DFT code.", "cubic_cell_side_angstrom": 14.619, "positions_angstrom": {"Ge": [[14.01, 2.73, 2.72], [13.3, 0.58, 13.88], [11.79, 11.2, 8.38], [11.19, 9.15, 3.36], [14.16, 0.99, 11.19], [4.55, 10.95, 4.54], [2.48, 5.13, 7.05], [4.74, 11.88, 8.15], [10.2, 5.24, 3.41], [4.11, 13.47, 4.42], [6.68, 4.42, 10.87], [11.35, 6.68, 9.12], [5.67, 8.57, 1.27], [13.89, 6.98, 5.0], [0.11, 2.02, 8.0], [10.47, 9.07, 8.72], [0.08, 14.3, 3.78], [13.08, 11.08, 6.22], [4.85, 11.98, 0.75], [5.16, 1.05, 3.58], [7.55, 1.51, 3.1], [7.26, 6.89, 8.3], [11.76, 14.45, 9.33], [7.93, 12.08, 13.54]], "Sb": [[14.28, 11.67, 0.85], [1.03, 8.4, 14.61], [8.51, 0.65, 0.73], [3.1, 5.07, 3.31], [6.99, 3.6, 6.26], [3.16, 8.32, 12.69], [9.57, 8.99, 1.19], [2.76, 0.56, 14.54], [0.61, 11.72, 4.68], [8.86, 2.99, 13.66], [0.04, 4.9, 11.91], [8.53, 12.31, 10.86], [11.3, 1.38, 3.77], [14.21, 6.58, 9.58], [1.72, 5.7, 0.82], [11.1, 5.84, 0.79], [2.83, 5.7, 11.5], [12.61, 11.31, 11.04], [5.19, 1.08, 11.25], [6.23, 14.12, 13.98], [3.46, 12.0, 11.68], [9.74, 11.9, 0.99], [7.23, 10.96, 4.8], [9.27, 3.71, 10.61]], "Te": [[12.93, 0.25, 5.75], [5.74, 3.33, 13.04], [6.96, 12.59, 2.47], [10.34, 7.32, 5.07], [7.55, 4.21, 3.42], [4.32, 2.42, 1.54], [4.53, 2.35, 5.73], [2.06, 13.95, 6.03], [2.06, 7.09, 5.08], [13.56, 7.39, 13.04], [2.62, 13.24, 1.95], [13.84, 5.39, 2.3], [3.16, 13.64, 9.34], [7.49, 8.26, 3.11], [7.55, 0.33, 9.99], [0.46, 13.26, 13.11], [10.03, 13.13, 7.88], [9.36, 5.24, 7.97], [3.58, 9.65, 2.45], [10.41, 6.09, 11.58], [10.87, 11.35, 4.7], [8.0, 9.33, 7.77], [12.33, 2.39, 9.35], [5.71, 6.18, 6.32], [1.62, 2.41, 10.37], [3.52, 10.02, 6.77], [13.92, 8.78, 7.11], [0.59, 2.34, 0.18], [1.57, 10.1, 10.89], [2.54, 7.07, 9.01], [5.19, 3.2, 9.12], [11.62, 3.82, 5.07], [8.27, 5.48, 0.1], [6.26, 13.31, 6.51], [13.8, 9.06, 3.1], [6.32, 6.98, 10.75], [8.88, 0.55, 5.11], [4.73, 6.44, 0.13], [1.47, 3.0, 4.36], [5.76, 10.79, 10.36], [11.52, 3.11, 0.19], [11.97, 10.5, 14.28], [14.26, 13.62, 9.2], [14.35, 4.78, 7.35], [12.69, 13.81, 1.71], [10.28, 9.65, 11.3], [6.61, 9.76, 13.66], [11.05, 13.71, 11.81]]}}, "density": {"method": "The volume that VASP's r²SCAN+rVV10 gave after the learned potential's quench.", "known_error": "It was about 4% under the measured density in 32 chalcogenide glasses and films.", "g_per_cm3": 5.74}, "thermal_conductivity": {"method": "Calculated by the harmonic theory of Allen and Feldman, in r²SCAN+rVV10 without spin, by our plane-wave PAW DFT code. That relaxed the cell's atoms again at its volume, to 0.003 eV/Å, and found its force constants by perturbation theory, at 300 eV and Γ. They were interpolated to 4×4×4 wavevectors. The long-ranged forces of the Born charges are left out in this cell, where the filled and empty levels at that k-point, which may be a defect's, lie within 0.5 eV, and the levels there are smeared by 0.05 eV. A mode's diffusivity sums its couplings to the others by the heat flux, and we gave that sum's delta function a Gaussian's standard deviation of 0.31 meV, which is four spacings of the lower half of the modes. The modes have Bose–Einstein statistics, and the structure is frozen at every temperature. Anharmonicity, the long free paths of sound waves, any electrons' heat and a film's interfaces are left out.", "known_error": "It usually reads low, and it failed its check on changes. For about 35 chalcogenide glasses and films at room temperature, it gave a median of about 0.75 of the measured value, and 0.6 to 1.15 for eight in ten. Most bulk selenides read about 0.7, as did Ge₂Sb₂Te₅, the best-measured film, while one laboratory's films and two Te-rich glasses mostly read high. It followed the changes among bulk Ge–Ga–Se glasses, but among like tellurides it did worse than assuming none. Other temperatures are unchecked, and many such glasses soften or crystallise below 600 K.", "cautions": ["Some of these results are doubtful; see the notes after them."], "at_300_k_w_per_m_k": 0.154, "along_x_y_and_z_at_300_k_w_per_m_k": [0.15, 0.147, 0.164], "by_temperature_w_per_m_k": {"100 K": 0.145, "150 K": 0.15, "200 K": 0.152, "250 K": 0.153, "300 K": 0.154, "400 K": 0.154, "500 K": 0.155, "600 K": 0.155}, "notes_on_the_results": {"cautions": ["In this cell, some interpolated modes away from Γ are imaginary, and are left out."]}}, "notes_on_the_results": {"remarks": ["3 of the 6 melts showed Bragg peaks at first, and ended amorphous only when cooled again, faster."]}, "run_times": ["r²SCAN+rVV10 relaxation, perturbation theory and Allen–Feldman sums in our DFT code (96 atoms): 900 s on 16 vCPUs (AMD EPYC)."]}